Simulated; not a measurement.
{"formula": "NbRh", "space_group": "Pmma", "property": "vacancy", "of": {"defect": "Nb vacancy", "site": ["Nb", "2e", 0.25, 0, 0.047], "charge": 0}, "method": {"name": "r²SCAN supercell, relaxed in a fixed cell", "program": "dft", "known_error": "In 25 pure metals the vacancy's energy was 0.3 eV from the measured one on average and up to 1.1 eV off; no alloy or metallic compound was checked, and of magnetic compounds only two oxides, whose O vacancies were 0.3 and 0.9 eV too high."}, "notes": ["It is in a supercell of 72 atoms that repeats every 9.7 Å.", "In the compound the chemical potential of Nb is at most its element's, and wherever it is lower, the vacancy costs less by as much.", "An element's sites are numbered in the order in which the structure lists them."], "caution": "The crystal's structure or ground state is in some doubt; see the notes after the results.", "structure": {"cell": {"a": 13.673, "b": 2.845, "c": 4.826}, "sites": [["Nb", "2e", 0.25, 0, 0.047], ["Nb", "4i", 0.0846, 0, 0.6708], ["Rh", "2f", 0.25, 0.5, 0.5347], ["Rh", "4j", 0.0827, 0.5, 0.1728]], "relaxed_in": "r²SCAN", "starting_structure": "a calculated one from the Materials Project"}, "values": {"formation_energy_with_its_atom_put_in_its_element_eV": 2.04, "the_same_with_no_atom_moved_eV": 2.78, "element_as": "bcc Nb (space group Im-3m)", "change_of_net_moment_muB": 0.0}, "ground_state": {"method": "r²SCAN", "program": "dft", "energy_above_hull_meV_per_atom": 5, "magnetic_order": "none"}, "notes_on_the_results": {"notes": ["Of the sites that DFT relaxed, the cheapest is Nb1. The energy with no atom moved is rough, since it adds the gain by relaxing as found on the relaxation's coarser k-points.", "Relaxing moves the nearest atoms: 8 Rh by 0.03 Å inwards on average; 4 Nb by 0.15 to 0.26 Å inwards.", "The final run's finer k-points lowered the vacancy's energy by 0.14 eV, which is included. A learned potential (PET-OMat) gave DFT its first guesses, and found no other low minimum by pushing the atoms around this vacancy. Also relaxed: Nb2, 0.16 eV higher (its largest move is Nb's 0.18 Å). That comparison is only on the relaxation's coarser k-points.", "The remaining notes are on the crystal's structure and ground state.", "Another structure of this formula, a measured one (COD 2310202) in space group P4/mmm, lies 5 meV per atom below the crystal."]}, "run_times": {"this_property": ["The learned potential PET-OMat, relaxations of a supercell with a vacancy (71 atoms, 2 defect positions): 31 s on 16 vCPUs (AMD EPYC).", "r²SCAN relaxation in a fixed cell, 3 runs (18 k-points): from 85 s to 2.9 min (both of those: 71 atoms, 6 steps) on 16 vCPUs (Intel Xeon), summing to 7.0 min.", "r²SCAN single point, 8 runs: from 21 s (12 atoms, 864 k-points) to 5.4 min (71 atoms, 144 k-points) on 16 vCPUs, summing to 19 min.", "r²SCAN single point (12 atoms, 108 k-points): 19 s on 4 vCPUs (Intel Xeon).", "Together these used 7.0 vCPU-hours.", "Its runs, timed or not, include those on the perfect crystal, but not any shared ones behind its element's energy."]}}